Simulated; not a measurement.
{"formula": "Mg2IrGe2", "space_group": "P4/mbm", "property": "plasma frequency and Fermi velocity", "method": {"name": "r²SCAN", "program": "The DFT code and BoltzTraP2 26.3.1", "known_error": "In our tests on 28 metals, its plasma frequencies missed the measured ones by 13% in the median and were mostly too high, most of all in the magnets Fe and FeSn, at 1.7 and 2.6 times the measured."}, "notes": ["BoltzTraP2 interpolated the bands from 135 irreducible k-points. The sums over the Fermi surface are at 300 K, without spin–orbit coupling. The plasma frequency is Drude's, unscreened. All electrons are taken to have one mean free path λ, which isn't calculated. Correlations that make electrons heavier are left out."], "values": {"plasma_frequency_eV": 3.83, "rms_fermi_velocity_1e5_m_per_s": 8.09, "resistivity_times_mean_free_path_1e-16_ohm_m2": 27.2, "lowest_plasma_frequency_eV": 3.28, "highest_plasma_frequency_eV": 4.75, "resistivity_times_mean_free_path_along_best_axis_1e-16_ohm_m2": 18.1, "resistivity_times_mean_free_path_along_worst_axis_1e-16_ohm_m2": 36.3}, "structure": {"cell": {"a": 6.393, "c": 4.172}, "sites": [["Mg", "4g", 0.1775, 0.6775, 0], ["Ir", "2b", 0, 0, 0.5], ["Ge", "4h", 0.3644, 0.8644, 0.5]], "relaxed_in": "r²SCAN", "starting_structure": "a calculated one from the Open Quantum Materials Database"}, "ground_state": {"method": "r²SCAN", "program": "dft", "energy_above_hull_meV_per_atom": 26, "magnetic_order": "none"}, "notes_on_the_results": {"notes": ["The plasma frequency is 3.28 eV in the ab plane and 4.75 along c, with a root mean square of 3.83. On their own k-mesh, these sums have 0.15 states per eV and atom at the Fermi level.", "The resistivity times λ is 36.3 × 10⁻¹⁶ Ω m² in the ab plane and 18.1 along c, with a harmonic mean of 27.2."]}, "run_times": {"this_property": ["r²SCAN single point with band energies (10 atoms, 250 k-points, bands at 54 k-points): 13 s on 4 vCPUs (AMD EPYC).", "r²SCAN single point with band energies, 2 runs (10 atoms, 250 k-points): 10 s (bands at 135 k-points) and 11 s (bands at 320 k-points) on 16 vCPUs (AMD EPYC).", "BoltzTraP2, band interpolation and Boltzmann transport, 2 runs (10 atoms, 5 bands): 5 s (54 irreducible k-points) and 5 s (135 irreducible k-points) on 4 vCPUs (AMD EPYC).", "Together these used 7.1 vCPU-minutes."]}}